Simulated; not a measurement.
{"formula": "ErIr3B2", "space_group": "P6/mmm", "property": "electric field gradients and quadrupole couplings", "method": {"name": "r²SCAN", "program": "our DFT code", "known_error": "These runs use's own PAW data, which differ from the ground state's."}, "notes": ["The gradients are for atoms at rest. Vzz is the tensor's principal value of largest size. A coupling is the size of eQVzz/h, for the isotope's tabulated quadrupole moment Q (Stone, IAEA, INDC(NDS)-0833, 2021).", "Spin–orbit coupling is left out, which can move the gradients at and beside Ir. In our tests it moved some heavy elements' by next to nothing, and Bi's in Bi₂Se₃ by over half.", "In our tests on five metals of lanthanides with 4f in the core, each relaxed in both codes, our DFT code's and VASP's gradients at atoms other than the lanthanide and Pt differed by up to a quarter, and small ones and their asymmetries by more.", "Any hyperfine field from the 4f moments of Er is left out.", "The remaining notes are on the crystal's structure and ground state.", "Er is calculated as trivalent, with its 4f electrons held in the core, so their moment and levels are left out. Its PAW file is pslibrary's, regenerated with an added f projector that was set by agreement with VASP.", "The ground state's values with spin–orbit coupling are our DFT code's without it, plus the changes that VASP finds in r²SCAN, since our DFT code can't add it with our PAW files that hold 4f electrons in the core."], "caution": "Some of these results are doubtful; see the notes after them.", "structure": {"cell": {"a": 5.422, "c": 3.119}, "sites": [["Er", "1a", 0, 0, 0], ["Ir", "3g", 0.5, 0, 0.5], ["B", "2c", "1/3", "2/3", 0]], "relaxed_in": "r²SCAN", "starting_structure": "a measured one from the Crystallography Open Database"}, "values": {"sites": {"Er": {"Vzz_1e21_V_per_m2": null}, "Ir": {"Vzz_1e21_V_per_m2": 17.3, "asymmetry": 0.49, "Vzz_axis": "along c", "isotope": "191Ir", "quadrupole_coupling_size_MHz": 341, "highest_NQR_line_MHz": 178}, "B": {"Vzz_1e21_V_per_m2": -0.34, "asymmetry": 0.0, "isotope": "11B", "quadrupole_coupling_size_MHz": 0.335, "highest_NQR_line_MHz": 0.167}}}, "ground_state": {"method": "r²SCAN", "program": "our DFT code", "energy_above_hull_meV_per_atom": 5, "magnetic_order_without_4f_moments": "none"}, "notes_on_the_results": {"notes": ["In 10²¹ V/m², Vzz comes out as +15.1 (asymmetry 0.00) at Er. That isn't given as a value, since the 4f electrons are frozen as a round shell, which leaves out their own gradient.", "By Löwdin's projections in our DFT code, Ir's d orbitals hold 7.86 electrons, and dxy + dx²−y² − (dxz + dyz)/2 − dz² is +0.07, with z along the axis of Vzz. These counts move charge from anions to cations, so they compare only between sites with like neighbours, and to about 0.03 electron. A positive imbalance makes Vzz more positive, but uneven p orbitals, which aren't counted, often outweigh it.", "The gradient at Ir is less sure than the known error says.", "At B, a coarser mesh of k-points may change the gradient by up to a quarter, or by 0.04 × 10²¹ V/m² where it is small.", "The remaining notes are on the crystal's structure and ground state.", "The crystal's relaxation began in space group C2/m with 6 atoms in the primitive cell, and ended within 0.03 Å of the higher symmetry of space group P6/mmm."]}, "run_times": {"this_property": ["Our DFT code, r²SCAN single point with electric field gradients (6 atoms, 4,860 k-points): 1.7 min on 4 vCPUs (Intel Xeon).", "Our DFT code, r²SCAN single point with electric field gradients on a coarser k-mesh as a check (6 atoms, 2,448 k-points): 32 s on 4 vCPUs (Intel Xeon).", "Our DFT code, r²SCAN single point (6 atoms, 1,080 k-points): 18 s on 4 vCPUs (AMD EPYC).", "Together these used 10 vCPU-minutes."]}}